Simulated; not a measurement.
{"formula": "Ca2S", "space_group": "R-3m", "property": "relaxed structure and formation energy", "method": {"name": "r²SCAN+rVV10", "program": "dft"}, "notes": ["A learned potential took the relaxation's first steps, and DFT finished it. No distortion of lower symmetry was looked for, except any that an order of spins or orbitals brings, so the crystal may be unstable against one.", "The hull is built from a list of measured and predicted phases of these elements, in the same method. Most of those were relaxed by a learned potential and then loosely by DFT, which in a few left the potential's cell as it was.", "The states at the Fermi level are averaged over about 0.1 eV.", "A label such as Ca1 counts that element's sites, in the structure's order.", "The formation energy is relative to fcc Ca and orthorhombic S₈.", "Our list of phases has no other structure of this formula, so none was compared."], "structure": {"cell": {"a": 3.968, "c": 39.111}, "sites": [["Ca", "3a", 0, 0, 0], ["Ca", "3b", 0, 0, 0.5], ["Ca", "6c", 0, 0, 0.249], ["S", "6c", 0, 0, 0.3757]], "relaxed_in": "r²SCAN+rVV10", "before_relaxation": {"source": "a calculated one from the Open Quantum Materials Database", "space_group": "R-3m", "cell": {"a": 3.989, "c": 39.139}, "sites": [["Ca", "3a", 0, 0, 0], ["Ca", "3b", 0, 0, 0.5], ["Ca", "6c", 0, 0, 0.249], ["S", "6c", 0, 0, 0.3759]]}}, "values": {"formation_energy_eV_per_atom": -1.596, "energy_above_hull_meV_per_atom": 61, "cohesive_energy_eV_per_atom": 4.1, "band_gap_eV": 0.0, "states_at_fermi_level_per_eV_per_atom": 0.37, "unenhanced_sommerfeld_coefficient_mJ_per_K2_per_mol_of_atoms": 0.86, "density_g_per_cm3": 2.1, "volume_Å3_per_atom": 29.63, "magnetic_order": "none", "dimensions_of_bonding": 3, "is_polar": false, "nearest_neighbours_Å": {"Ca–S": 2.82, "Ca–Ca": 3.95}, "neighbours": {"Ca1": "6 S at 2.83 Å [CaS₆ octahedron]", "Ca2": "12 Ca (6 at 3.95 and 6 at 3.97 Å) [cuboctahedron]", "Ca3": "3 S at 2.82 Å and 12 Ca (3 at 3.95, 6 at 3.97 and 3 at 4.02 Å)", "S": "6 Ca (3 at 2.82 and 3 at 2.83 Å) [SCa₆ octahedron]"}, "lowest_mixture_of_other_formulas": [{"formula": "CaS", "space_group": "Fm-3m", "share_of_atoms": 0.667, "formation_energy_eV_per_atom": -2.485, "structure_is_from": "the Materials Project"}, {"formula": "Ca", "share_of_atoms": 0.333}], "energy_above_that_mixture_meV_per_atom": 61}, "notes_on_the_results": {"notes": ["Through its 6 S, Ca1 shares edges with 12 Ca, and corners with 6 Ca (Ca–S–Ca 180°). Through its 3 S, Ca3 shares edges with 3 Ca, and corners with 9 Ca (Ca–S–Ca 89 to 180°).", "No lower state came from starting with parallel or opposed spins."], "on_the_method": {"known_error": "On compounds with a large volume per atom in our tests, it missed measured formation enthalpies by 0.06 eV per atom and volumes by 1.7% on average. Its competing phases and elements may have used any of our builds. Put on one zero, their energies agreed within 0.13 meV per atom in nine of ten, but about one magnetic run in fifty ended in another state."}}, "run_times": {"relaxation_and_ground_state": ["The learned potential PET-MAD, first guess at the structure, which DFT may not use (6 atoms): 13 s on 4 vCPUs (AMD EPYC).", "r²SCAN+rVV10 single point, 6 runs (6 atoms): from 6 s (196 k-points, light settings) to 10 s (196 k-points, spin-polarised, light settings) on 4 vCPUs (AMD EPYC), summing to 51 s.", "r²SCAN+rVV10 single point, 3 runs (12 atoms, spin-polarised, light settings): from 9 s to 11 s (both of those: 100 k-points) on 16 vCPUs (AMD EPYC), summing to 29 s.", "r²SCAN+rVV10 relaxation (6 atoms, 256 k-points, 6 steps): 9 s on 16 vCPUs (AMD EPYC).", "r²SCAN+rVV10 single point with band energies (6 atoms, 256 k-points, bands at 140 k-points): 7 s on 16 vCPUs (AMD EPYC).", "Together these used 16 vCPU-minutes."]}}